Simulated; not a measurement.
{"formula": "SrO2", "space_group": "Pnma", "property": "core-level shift in X-ray photoemission", "of": {"line": "O 1s", "reference": "IrO₂, in space group 136"}, "method": {"name": "r²SCAN without spin–orbit coupling, with a core electron taken out of one atom in a supercell of 48 atoms, and the valence electrons relaxed (ΔSCF). Our own script subtracts the reference crystal's result", "program": "VASP 6.6.1, with our DFT code and pydefect 0.10.1 for a charged supercell's images", "known_error": "In our tests on 16 lines of oxides with a gap, 11 shifts were 0.4 to 1.5 eV above the measured ones, by 1.1 on average, and the others, which were Ti's and those of the narrow-gap Bi₂O₂Se, were up to 0.8 below them."}, "notes": ["The hole leaves the supercell charged. The screening part includes a correction of +0.78 eV for its periodic images, with the electrons' permittivity of 2.8 to 3.2 that our DFT code gives in r²SCAN.", "Counted from the valence band's top, as the known error's measurements of such crystals are too, a shift tells as much of that top as of the atom's charge. Counted from the Fermi level, as most spectra are, the line would lie higher by up to that top's real distance from the conduction band. The top is r²SCAN's, whose error differs between kinds of state, so a small shift between two crystals with unlike tops may be the functional's.", "The sites of O are numbered as the structure lists them, and a value without a site is the mean over its atoms.", "A positive shift is a higher binding energy than the reference's. The initial-state part is from the level's depth in the ground state, and the screening part is positive where the hole is screened less well than in the reference. Satellites, vibrations and surfaces are left out.", "The level's depth is from the crystal's own cell, and the screening part from two runs of the supercell with the same settings, with the hole and without. There the hole's atom is a species of its own, and the others may have softer PAW files.", "The reference was calculated at its measured structure.", "The remaining notes are on the crystal's structure and ground state.", "The crystal's structure is within 0.1 Å of space group Immm.", "The gap in r²SCAN is typically 20 to 30% too narrow, by our tests."], "caution": "The crystal's structure or ground state is in some doubt; see the notes after the results.", "structure": {"cell": {"a": 8.462, "b": 4.896, "c": 4.402}, "sites": [["Sr", "4c", 0.125, 0.25, 0.2427], ["O", "4c", 0.3705, 0.25, 0.574], ["O", "4c", 0.3798, 0.25, 0.9135]], "relaxed_in": "r²SCAN", "starting_structure": "a calculated one from the Materials Project"}, "values": {"binding_energy_from_the_valence_band_top_eV": 530.72, "binding_energy_shift_eV": 0.72, "initial_state_part_eV": -1.48, "screening_part_eV": 2.2, "binding_energy_from_the_valence_band_top_by_site_eV": {"O1": 530.74, "O2": 530.71}, "binding_energy_shift_by_site_eV": {"O1": 0.74, "O2": 0.71}, "initial_state_part_by_site_eV": {"O1": -1.46, "O2": -1.49}, "screening_part_by_site_eV": {"O1": 2.2, "O2": 2.2}, "counted_from": "the valence band's top", "reference_counted_from": "the Fermi level"}, "ground_state": {"method": "r²SCAN", "program": "our DFT code", "energy_above_hull_meV_per_atom": 23, "magnetic_order": "none"}, "notes_on_the_results": {"notes": ["The remaining notes are on the crystal's structure and ground state.", "The crystal's relaxation moved far from the starting structure.", "The crystal lies 23 meV per atom above another structure of this formula, one from OQMD in space group C2/c.", "Another structure of this formula, a measured one (COD 1010114) in space group I4/mmm, lies 13 meV per atom below the crystal."]}, "run_times": {"this_property": ["Our DFT code, r²SCAN DFPT permittivity and Born charges with their ground state (12 atoms, 108 k-points, further k-points of its own for the field's response): 14 s on 16 vCPUs (AMD EPYC).", "pydefect, image-charge correction: 2 s on 4 vCPUs (AMD EPYC).", "Its runs, timed or not, include those on its reference."]}}